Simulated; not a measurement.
{"formula": "TiVIr2", "space_group": "Amm2", "property": "relaxed structure and formation energy", "method": {"name": "r²SCAN", "program": "dft", "known_error": "On magnetic metals in our tests, it missed measured formation enthalpies by 0.08 eV per atom and volumes by 2% on average. Its competing phases and elements may have used any of our builds. Put on one zero, their energies agreed within 0.13 meV per atom in nine of ten, but about one magnetic run in fifty ended in another state."}, "notes": ["A learned potential took the relaxation's first steps, and DFT finished it. No distortion of lower symmetry was looked for, except any that an order of spins or orbitals brings, so the crystal may be unstable against one.", "The values with spin–orbit coupling rest on a further run, with no atom moved and the spins started along c. All the others leave it out.", "The hull is built from a list of measured and predicted phases of these elements, in the same method. Most of those were relaxed by a learned potential and then loosely by DFT, which in a few left the potential's cell as it was.", "In our tests the cohesive energies of 22 transition metals missed by 0.4 eV per atom on average, and a compound carries its elements' errors in proportion.", "The states at the Fermi level are averaged over about 0.1 eV.", "The formation energy is relative to ω-Ti (lower in r²SCAN than its usual form), bcc V and fcc Ir.", "Our list of phases has no other structure of this formula, so none was compared.", "r²SCAN can give a metal moments that are too large, or that the real one lacks, and can choose the wrong order."], "structure": {"cell": {"a": 2.87, "b": 6.809, "c": 5.842}, "sites": [["Ti", "2a", 0, 0, 0], ["V", "2a", 0, 0, 0.4344], ["Ir", "4e", 0.5, 0.2196, 0.7185]], "relaxed_in": "r²SCAN", "before_relaxation": {"source": "a calculated one from the Open Quantum Materials Database", "space_group": "Amm2", "cell": {"a": 2.872, "b": 6.819, "c": 5.879}, "sites": [["Ti", "2a", 0, 0, 0], ["V", "2a", 0, 0, 0.4302], ["Ir", "4e", 0.5, 0.2187, 0.7164]]}}, "values": {"formation_energy_eV_per_atom": -0.784, "energy_above_hull_meV_per_atom": 10, "cohesive_energy_eV_per_atom": 6.68, "band_gap_eV": 0.0, "states_at_fermi_level_per_eV_per_atom": 0.47, "unenhanced_sommerfeld_coefficient_mJ_per_K2_per_mol_of_atoms": 1.1, "density_g_per_cm3": 14.06, "volume_Å3_per_atom": 14.27, "magnetic_order": "antiferromagnetic", "kind_of_order_is_decided_in_this_method": true, "net_moment_μB_per_formula_unit": 0.0, "formation_energy_with_spin_orbit_eV_per_atom": -0.778, "band_gap_with_spin_orbit_eV": 0.0, "states_at_fermi_level_with_spin_orbit_per_eV_per_atom": 0.47, "dimensions_of_bonding": 3, "is_polar": true, "nearest_neighbours_Å": {"Ti–V": 2.54, "Ti–Ir": 2.65}, "neighbours": {"Ti": "4 V (1 at 2.54, 1 at 3.30 and 2 at 3.43 Å), 8 Ir (4 at 2.65 and 4 at 2.71 Å) and 2 Ti at 2.87 Å", "V": "4 Ti (1 at 2.54, 1 at 3.30 and 2 at 3.43 Å), 8 Ir (4 at 2.66 and 4 at 2.70 Å) and 2 V at 2.87 Å", "Ir": "4 Ti (2 at 2.65 and 2 at 2.71 Å), 4 V (2 at 2.66 and 2 at 2.70 Å) and 5 Ir (2 at 2.87, 2 at 2.95 and 1 at 2.99 Å)"}, "lowest_mixture_of_other_formulas": [{"formula": "Ti5VIr6", "space_group": "Immm", "share_of_atoms": 0.6, "formation_energy_eV_per_atom": -0.92, "structure_is_from": "Alexandria"}, {"formula": "VIr", "space_group": "Cmmm", "share_of_atoms": 0.4, "formation_energy_eV_per_atom": -0.605, "structure_is_from": "the Materials Project"}], "energy_above_that_mixture_meV_per_atom": 10}, "run_times": {"relaxation_and_ground_state": ["The learned potential PET-OMat, first guess at the structure, which DFT may not use (4 atoms): 10 s on 4 vCPUs (AMD EPYC).", "r²SCAN single point, 11 runs: from 10 s (4 atoms, 168 k-points, spin-polarised) to 48 s (8 atoms, 384 k-points, spin-polarised, light settings) on 4 vCPUs (Intel Xeon), summing to 5.6 min.", "r²SCAN single point, 6 runs (spin-polarised): from 11 s (8 atoms, 420 k-points, light settings) to 72 s (16 atoms, 250 k-points, light settings) on 16 vCPUs, summing to 2.4 min.", "r²SCAN relaxation, 4 runs (spin-polarised): from 12 s (4 atoms, 686 k-points, 6 steps) to 48 s (4 atoms, 3,744 k-points, 5 steps) on 16 vCPUs, summing to 90 s.", "r²SCAN single point with band energies (8 atoms, 720 k-points, bands at 328 k-points, spin-polarised): 23 s on 16 vCPUs (AMD EPYC).", "r²SCAN single point with density of states (8 atoms, 250 k-points, 2,000-point k-mesh for the density of states, spin-polarised): 27 s on 16 vCPUs (Intel Xeon).", "r²SCAN+SOC single point with density of states (8 atoms, 250 k-points, 2,000-point k-mesh for the density of states): 31 s on 16 vCPUs (AMD EPYC).", "Together these used 1.8 vCPU-hours."]}}